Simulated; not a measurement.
{"formula": "Mg2HgZnSe4", "space_group": "I-42m", "property": "point defect", "of": {"defect": "Li on Mg's site"}, "method": {"name": "HSE06 supercell at one k-point, with the atoms held where r²SCAN+rVV10 left them after a search in PBEsol, and corrected for its size", "program": "VASP 6.6.1, with our DFT code for the band gap and the permittivities, and pydefect 0.10.1 for the correction", "known_error": "Only two deep acceptors' levels were checked, which were 0.06 and 0.13 eV deeper than measured; it binds localised holes less deeply than our study in r²SCAN, by up to 2 eV in the widest gaps."}, "notes": ["Charges from +1 to −1 were calculated, in a supercell of 48 atoms whose images lie 11.1 Å apart. There, at one mean-value k-point, away from Γ, VASP relaxed ten defect structures with PBEsol, and then, with r²SCAN+rVV10, the best at each charge that the defect held. A relaxation stops, often at its first step in the second functional, once it is predicted to gain under 4 meV more in the first or 8 meV in the second, and that gain is counted. One that runs out of steps may have up to 50 meV left. The size correction (after Kumagai and Oba) uses a static permittivity of 9.8 to 10.1 by axis.", "This Li has no valence electron left to give once the defect's charge is −1, so at +1 the further holes are on the host's atoms. Only the nearest neighbours are listed, so longer bonds may be left out.", "The remaining notes are on the crystal's structure and ground state.", "The gap in r²SCAN+rVV10 is typically 20 to 30% too narrow, by our tests.", "With spin–orbit coupling a gap in r²SCAN+rVV10 is usually too narrow, so it needn't be nearer the real one than the gap without."], "values": {"host_band_gap_eV": 2.13, "stable_charges": [1, -1], "transition_levels": [{"charges": "+1/-1", "above_valence_band_eV": 0.46, "below_conduction_band_eV": 1.67}]}, "structure": {"cell": {"a": 5.936, "c": 11.681}, "sites": [["Mg", "4d", 0, 0.5, 0.25], ["Hg", "2a", 0, 0, 0], ["Zn", "2b", 0, 0, 0.5], ["Se", "8i", 0.2338, 0.2338, 0.3747]], "relaxed_in": "r²SCAN+rVV10", "starting_structure": "a calculated one from the Alexandria database"}, "ground_state": {"method": "r²SCAN+rVV10", "program": "our DFT code", "energy_above_hull_meV_per_atom": 29, "magnetic_order": "none"}, "notes_on_the_results": {"notes": ["VASP then ran HSE06 on three of the defect's structures and on the perfect cell, with the atoms held. Those are the states that were stable in r²SCAN or might become so, and the hybrid hasn't tested any other charge. The valence-band top is the perfect cell's highest level, moved by r²SCAN's step from its k-point to the true top, and the gap of 2.1 eV is HSE06's by our DFT code. These values leave out spin–orbit coupling, which narrows the ground state's gap by 0.11 eV.", "As the Fermi level rises through the gap, the defect's charge goes from +1 to −1. (+1/−1) lies 0.46 eV above the valence-band top and 1.67 eV below the conduction-band bottom. It takes more than one electron at once (negative U), and there the charge 0 lies 0.24 eV higher.", "Counting from the valence-band top, the study from r²SCAN+rVV10's energies, in the same gap, has (+1/0) unsettled at 0.18 eV; (0/−1) at 0.45 eV. That study's energy at a charge of 0 isn't plain r²SCAN's, whose self-interaction tends to spread a carrier. The trapped hole's energy is taken from its orbital, as calculated in the same structure without that carrier.", "At a charge of −1, it has 4 Se at 2.49 Å, where Mg had 4 Se at 2.56 Å. At a charge of +1, it has 4 Se at 2.37 to 2.52 Å, where Mg had 4 Se at 2.56 Å, and lies 0.5 Å off the site, and one Se atom has moved 1.1 Å off its site, and two Se have formed a bond of 2.43 Å.", "With self-interaction taken out, the study in r²SCAN traps a hole 0.45 eV from the valence-band top, at a charge of 0. Methods can differ by half an eV or more on such a carrier, even on one structure."]}, "run_times": {"this_property": ["Our DFT code, r²SCAN single point, 2 runs (8 atoms): 8 s (75 k-points) and 9 s (200 k-points) on 4 vCPUs (Intel Xeon 6975P-C).", "Our DFT code, r²SCAN single point with band energies, 3 runs (8 atoms): from 9 s (75 k-points, bands at 3 k-points) to 15 s (75 k-points, bands at 49 k-points) on 4 vCPUs, summing to 33 s.", "Our DFT code, HSE06 single point (8 atoms, 75 k-points): 30 s on 16 vCPUs (AMD EPYC).", "Our DFT code, r²SCAN DFPT Γ-point phonons, permittivity and Born charges with their ground state (8 atoms, 75 k-points, 7×7×7 k-mesh for the density and further k-points of its own for the field's response): 88 s on 4 vCPUs (AMD EPYC 9R45).", "pydefect, finite-size charge corrections, 15 runs: 2 to 3 s each on 4 vCPUs, summing to 36 s.", "Its runs, timed or not, include those on the perfect crystal, and the semilocal search for the defect's structures."]}}